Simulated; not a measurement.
{"title": "B in place of Al, by its depth in AlN(11-20)", "sort": "surface segregation", "process": "epitaxy on AlN from the vapour, or its doping, pretreatment or contamination", "equation": "B (deep) + Al (shallow) → B (shallow) + Al (deep)", "surface": "AlN(11-20): the unreconstructed a-plane. It is clean.", "series": [{"series": "surface segregation, as the dopant changes (its sublattice: cation sites; crystal: AlN; face: (11-20); cover: none)", "what_changes": "the dopant", "here": "B"}, {"series": "surface segregation, as the crystal changes (dopant: B; its sublattice: cation sites; face: (11-20); cover: none)", "what_changes": "the crystal", "here": "AlN"}, {"series": "surface segregation, as the face changes (dopant: B; its sublattice: cation sites; crystal: AlN; cover: none)", "what_changes": "the face", "here": "(11-20)"}], "method": {"slab": "The slab has 8 atomic layers, and was built at the bulk's r²SCAN+rVV10 lattice constants. Its lowest layer is held, as is the underside's ending of H. The top's reconstruction and cover were chosen, and weren't tested against others. The dopant was relaxed from the lattice's sites. No other form, such as an interstitial, was searched for. For this record DFT relaxed all but the 32 held atoms of the slab's 144 (Al₆₃BN₆₄H₁₆), in a periodic cell of 10.75 by 9.95 Å at 90° (1.07 nm²) that is 25 Å high.", "dft": "Plane-wave PAW DFT in our DFT code, with a cutoff of 510 eV (around which the plane waves fade out), a 2×2 mesh of k-points shifted from Γ by 0.5 and 0.5 of a step, Gaussian smearing of 0.02 eV and a dipole correction. Structures were converged on r²SCAN+rVV10's own forces, to 0.03 eV/Å unless a doubt says otherwise, by our optimiser, in which a learned potential only chooses the next point. Each energy is then a single point with a search for lower electronic states, magnetic ones included. The values in HSE06-D3(BJ), rev-vdW-DF2, RPBE and ωB97M-V are such single points on r²SCAN+rVV10's structures, and not those methods' own minima or saddles. RPBE has no dispersion term, so can put a state that dispersion binds, as it does a large adsorbed molecule, far too high.", "search": "Each slab was relaxed by DFT from the built lattice, with no search for rebuilt forms, so a lower form may exist."}, "known_errors": ["This sort of step missed our check against measurements. Against 6 measured segregation enthalpies on Si(001) and Ge(001), r²SCAN+rVV10 was off by 0.29 eV on average (53% of their mean size), and too low in 4. On the same structures the error was 0.30 eV (53%) in HSE06-D3(BJ), 0.26 eV (47%) in rev-vdW-DF2, 0.28 eV (51%) in RPBE. Of 9 differences over 0.3 eV between those cases, r²SCAN+rVV10 had the right sign in 8, and was off by 0.39 eV (72%) on average. The references are all one laboratory's, from growth that may not have reached equilibrium, and no compound was checked.", "On our structures, mostly of non-metals, VASP's single points repeated 133 of r²SCAN+rVV10's barriers to 0.008 eV on average (1% of their mean size), and 159 reaction energies to 0.012 eV (1%). A finer k-mesh moved such values by under 0.01 eV on average (under 1%), and by 0.17 eV at most.", "Segregation energies can depend more on the k-mesh than that average, where the dopant gives a carrier. A dopant can also give its carrier to the surface's own states, and its energy then needn't have levelled off by the deep reference's layer.", "Energies are electronic ones, extrapolated to no smearing, with no zero-point, thermal or entropy terms and no spin–orbit coupling. They hold for this slab and coverage, and the slab's size wasn't varied for this case."], "values": [{"quantity": "segregation energy to the top atomic layer", "definition": "The neutral slab's energy with the B atom there, less that with it in the fifth atomic layer, so it's negative where the shallower site is favoured. There is one B atom to 107 Å² of the face, so neither state is the dilute bulk's.", "eV": {"r²SCAN+rVV10": -2.38, "HSE06-D3(BJ)": -2.46, "rev-vdW-DF2": -2.17, "RPBE": -2.17, "ωB97M-V": -2.37}, "agreement": "The slab's 4 methods with dispersion agree on the sign, and span 0.29 eV, or 12% of r²SCAN+rVV10's value. RPBE, without dispersion, has the same sign as r²SCAN+rVV10."}, {"quantity": "segregation energy to the second atomic layer", "definition": "As for the value before, at this site.", "eV": {"r²SCAN+rVV10": -0.3, "HSE06-D3(BJ)": -0.33, "rev-vdW-DF2": -0.31, "RPBE": -0.3, "ωB97M-V": -0.29}, "agreement": "The slab's 4 methods with dispersion agree on the sign, and span 0.04 eV, or 13% of r²SCAN+rVV10's value. RPBE, without dispersion, has the same sign as r²SCAN+rVV10."}, {"quantity": "segregation energy to the third atomic layer", "definition": "As for the value before, at this site.", "eV": {"r²SCAN+rVV10": -0.02, "HSE06-D3(BJ)": -0.03, "rev-vdW-DF2": -0.02, "RPBE": -0.03, "ωB97M-V": -0.01}, "agreement": "The slab's 4 methods with dispersion agree on the sign, and span 0.02 eV."}, {"quantity": "segregation energy to the fourth atomic layer", "definition": "As for the value before, at this site.", "eV": {"r²SCAN+rVV10": -0.08, "HSE06-D3(BJ)": -0.09, "rev-vdW-DF2": -0.08, "RPBE": -0.07, "ωB97M-V": -0.08}, "agreement": "The slab's 4 methods with dispersion agree on the sign, and span 0.01 eV. RPBE, without dispersion, has the same sign as r²SCAN+rVV10."}], "states": {"about": "All of these are r²SCAN+rVV10's, unless a key names another method. An atom's number is its place in the cell, and a bonded neighbour is any atom within about 1.3 times the sum of the covalent radii, which at a saddle can be a mere contact. A slab's gap and edges are those of the whole thin slab at its k-points, surface states and underside included, so they aren't the material's own. Those points omit Γ, so they can overstate even the slab's gap, and serve only to compare states. The dipole is the whole cell's, and is positive where its positive end is on top.", "each": [{"state": "B in the top atomic layer", "formula": "Al₆₃BN₆₄H₁₆", "forms_relaxed_by_dft": 1, "bonded_neighbours_Å": {"B10": "N12 1.44, N7 1.47, N24 1.56"}, "bader_charges_e": {"B10": 2.26}, "gap_eV": {"r²SCAN+rVV10": 3.77, "HSE06-D3(BJ)": 4.51}, "band_edges_from_the_vacuum_eV": {"r²SCAN+rVV10": {"highest_filled": -5.86, "lowest_empty": -2.1}, "HSE06-D3(BJ)": {"highest_filled": -6.37, "lowest_empty": -1.86}}, "dipole_e_Å": 0.72, "positions_Å": "N7 4.77 4.46 17.93; B10 6.05 5.14 17.65; N12 6.22 6.55 17.93; N24 7.07 4.45 16.69"}, {"state": "B in the second atomic layer", "formula": "Al₆₃BN₆₄H₁₆", "forms_relaxed_by_dft": 1, "bonded_neighbours_Å": {"B22": "N4 1.56, N20 1.66, N24 1.67, N36 1.72"}, "bader_charges_e": {"B22": 2.21}, "gap_eV": {"r²SCAN+rVV10": 3.84, "HSE06-D3(BJ)": 4.57}, "band_edges_from_the_vacuum_eV": {"r²SCAN+rVV10": {"highest_filled": -5.83, "lowest_empty": -1.99}, "HSE06-D3(BJ)": {"highest_filled": -6.32, "lowest_empty": -1.75}}, "dipole_e_Å": 0.82, "positions_Å": "N4 6.40 1.95 17.81; N20 8.73 1.97 16.56; B22 7.17 2.51 16.57; N24 7.16 4.18 16.57; N36 6.35 1.97 15.16"}, {"state": "B in the third atomic layer", "formula": "Al₆₃BN₆₄H₁₆", "forms_relaxed_by_dft": 1, "bonded_neighbours_Å": {"B42": "N44 1.66, N56 1.66, N39 1.68, N24 1.69"}, "bader_charges_e": {"B42": 2.18}, "gap_eV": {"r²SCAN+rVV10": 4.03, "HSE06-D3(BJ)": 4.76}, "band_edges_from_the_vacuum_eV": {"r²SCAN+rVV10": {"highest_filled": -6.09, "lowest_empty": -2.06}, "HSE06-D3(BJ)": {"highest_filled": -6.58, "lowest_empty": -1.82}}, "dipole_e_Å": 0.75, "positions_Å": "N24 7.09 4.44 16.36; N39 4.68 4.47 15.03; B42 6.27 5.02 15.00; N44 6.28 6.68 15.03; N56 7.06 4.47 13.65"}, {"state": "B in the fourth atomic layer", "formula": "Al₆₃BN₆₄H₁₆", "forms_relaxed_by_dft": 1, "bonded_neighbours_Å": {"B54": "N36 1.66, N56 1.66, N68 1.67, N52 1.68"}, "bader_charges_e": {"B54": 2.19}, "gap_eV": {"r²SCAN+rVV10": 4.06, "HSE06-D3(BJ)": 4.76}, "band_edges_from_the_vacuum_eV": {"r²SCAN+rVV10": {"highest_filled": -6.06, "lowest_empty": -2.01}, "HSE06-D3(BJ)": {"highest_filled": -6.53, "lowest_empty": -1.77}}, "dipole_e_Å": 0.78, "positions_Å": "N36 6.38 1.98 14.84; N52 8.75 1.98 13.47; B54 7.16 2.53 13.48; N56 7.16 4.19 13.48; N68 6.37 1.98 12.11"}, {"state": "B in the fifth atomic layer", "formula": "Al₆₃BN₆₄H₁₆", "forms_relaxed_by_dft": 1, "bonded_neighbours_Å": {"B74": "N76 1.66, N56 1.67, N71 1.68, N88 1.68"}, "bader_charges_e": {"B74": 2.18}, "gap_eV": {"r²SCAN+rVV10": 4.04, "HSE06-D3(BJ)": 4.75}, "band_edges_from_the_vacuum_eV": {"r²SCAN+rVV10": {"highest_filled": -6.07, "lowest_empty": -2.03}, "HSE06-D3(BJ)": {"highest_filled": -6.55, "lowest_empty": -1.79}}, "dipole_e_Å": 0.77, "positions_Å": "N56 7.07 4.46 13.29; N71 4.69 4.47 11.93; B74 6.28 5.02 11.92; N76 6.28 6.68 11.93; N88 7.07 4.47 10.55"}]}, "run_times": ["r²SCAN+rVV10 relaxation in our DFT code, with the learned potential PET-MAD choosing the steps, 5 runs (144 atoms): 72 to 137 s each on 16 vCPUs (AMD EPYC, Intel Xeon).", "r²SCAN+rVV10 single point in our DFT code, with a search for lower electronic states, 5 runs (144 atoms): 58 to 271 s each on 16 vCPUs (AMD EPYC, Intel Xeon).", "rev-vdW-DF2 single point in our DFT code, with a search for lower electronic states, 5 runs (144 atoms): 54 to 119 s each on 16 vCPUs (AMD EPYC, Intel Xeon).", "RPBE single point in our DFT code, with a search for lower electronic states, 5 runs (144 atoms): 30 to 118 s each on 16 vCPUs (AMD EPYC, Intel Xeon).", "HSE06-D3(BJ) single point in our DFT code, with a search for lower electronic states, 5 runs (144 atoms): 18 to 23 s each on one H100.", "ωB97M-V single point in our DFT code, with a search for lower electronic states, 5 runs (144 atoms): 43 to 51 s each on one H100."]}